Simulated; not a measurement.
{"property": "formation energy and charge levels of a defect in a 2D semiconductor or insulator", "host": "monolayer PtS₂ (1T)", "formula": "PtS2", "defect": "an adatom of H", "symbol": "H_ad", "series": ["Adatoms on monolayer PtS₂, with what is put in changing", "Monolayers with H as an adatom, with the host changing"], "method": "Plane-wave PAW DFT in our DFT code, on a free-standing monolayer that repeats only in its plane, with no symmetry and no vibrations. r²SCAN+rVV10 made 86 rough relaxations in a cell of 36 sites at one k-point, from different sites, remade bonds, random moves and net spins, and from the lowest neutral shapes among 120 relaxations in the learned potential PET-MAD and in another. r²SCAN+rVV10 relaxed the lowest few at each charge in the main cell of 75 sites at Γ, and HSE06, which has no dispersion here, relaxed the lowest few of those, and each charge's shape at the next. r²SCAN+rVV10 also tried HSE06's lowest. rev-vdW-DF2 relaxed only r²SCAN+rVV10's lowest, or failing that HSE06's. Each of these three functionals has its own lattice, which is held. Forces were brought under 0.025 eV/Å. The charges from −2 to +2 were tried. The screened hybrid is a single point on HSE06's structure. It is r²SCAN with a share of exact exchange that follows the sheet's calculated screening, from 7% at short range to 100% at long range. Spin–orbit coupling is only in the values that name it, which are single points with any moment along the normal. Each listed charge's lowest state in the main cell was tested by our DFT code's search for lower electronic states. A charged cell is corrected to a lone defect by our own form of the dielectric-slab correction (after Komsa and others, Phys. Rev. X 4, 031044), with r²SCAN+rVV10's static polarisabilities and the far atoms' potentials.", "lab_check_and_known_error": "This kind missed its lab check for levels, sites and ionisation energies, and passed it for the type of doping. The levels were measured by tunnelling in Mo and W dichalcogenides on substrates, while these sheets are free, and are themselves uncertain by 0.1 to 0.35 eV. With spin–orbit shifts added, HSE06's one-electron levels missed 21 measured depths by 0.30 eV on average (14% of the gap, against a mark of 10%), mostly by being shallower, and ordered 87% of clearly different pairs rightly. Its charge transition levels missed 12 by 0.29 eV (15%), the screened hybrid's by 0.27 (14%), and both ordered only 55% rightly. HSE06 had the measured type of doping in 24 of 26 cases, and the site, shape or spin in 10 of 14, some of them measured on thicker crystals, and two hosts' ionisation energies missed by 3% on average. Before doubtful measurements were set aside those were 25 of 29, 10 of 15 and, for three hosts, 6%. No formation energy was checked against a measurement. In r²SCAN+rVV10, and mostly in Mo and W dichalcogenides, a cell about twice as large moved formation energies and levels by 0.02 eV on average (under 1% of the mean energy or gap), though a shallow carrier's can move by 0.2. In that functional VASP repeated 49 formation energies to 0.02 eV on average (0.7% of their mean size), and 99 levels to under 0.01 eV (0.3% of the gap). In 59 cases from across this kind, a search with three times the starts found an HSE06 state that was over 0.1 eV lower (4% of a typical gap) at 10 of 195 charges, by up to 0.85 eV, though at none in a Mo or W dichalcogenide.", "definitions": "A defect counts as named while its guests stay near their sites and no other atom leaves its own by most of a bond. Other defects of the same atoms, such as swaps, weren't searched in full. Charge transition levels are thermodynamic, between the lowest shapes and spins found at each charge, and include the weakly screened energy of charging a sheet in vacuum. Of the band gaps, only the screened hybrid's and G₀W₀'s have that energy too, so a level just beyond another method's edge (a negative depth) can be inside a free sheet's gap. The screened hybrid's depths can be a few tenths of an eV too large, as its gap is mostly wider than G₀W₀'s and lacks spin–orbit coupling. A substrate or a dielectric would narrow the gap, and make donors and acceptors shallower. A carrier spreads over the cell if its mean weight on the outer half of the atoms is over 60% of that on all. A charge that is only such a carrier isn't counted, and a method that doesn't hold a charge has no value for its levels. A defect that is positive at mid-gap acts as a donor, and one that is negative as an acceptor, while a neutral one may still be a deep trap. There two charges are given where a level lies within 0.1 eV, and a neutral defect's spread carrier counts as given up. The screening length is 2π times the in-plane polarisability. One-electron levels are Kohn–Sham eigenvalues above that method's valence band, aligned by the far atoms with no charge correction. They're among the ten bands on either side of the last filled one, less those that spread over the cell. Without spin or spin–orbit coupling each holds two electrons. HSE06's solid reservoirs have r²SCAN+rVV10's cells, which are scaled to its own minimum unless they hold layers, chains or molecules. In a limit that is rich in one of the host's elements, the monolayer sets the other's, and no further compound is considered. A method in which the monolayer is unstable against its elements has no such limits. Heights count from the bent sheet, and nearest atoms are in Å from the defect's middle, with z along the normal. Moments are Hirshfeld's. A small v is a vacancy.", "notes": ["HSE06 suits metals poorly, so its formation energies that rest on metallic Pt are less sure, though the levels don't rest on that. In HSE06, r²SCAN+rVV10 and rev-vdW-DF2 that metal has a cohesion of about 4.9, 6.1 and 5.9 eV an atom.", "At the charge +2, r²SCAN+rVV10 didn't hold a further hole at the defect.", "At the charge -2, r²SCAN+rVV10 didn't hold a further electron at the defect."], "host_values": {"lattice_constants_Å": {"HSE06": [3.525], "r²SCAN+rVV10": [3.524], "rev-vdW-DF2": [3.551]}, "bonds_in_HSE06_Å": {"Pt–S": [2.38]}, "band_gap_eV": {"HSE06": 2.69, "screened hybrid": 3.16, "r²SCAN+rVV10": 2.06, "rev-vdW-DF2": 1.76, "r²SCAN+rVV10 with spin–orbit coupling": 2.02, "G₀W₀ from r²SCAN, on HSE06's structure": 3.03}, "valence_band_from_the_vacuum_eV": {"HSE06": -7.02, "screened hybrid": -7.26, "r²SCAN+rVV10": -6.68, "rev-vdW-DF2": -6.56, "r²SCAN+rVV10 with spin–orbit coupling": -6.6}, "static_screening_length_in_r²SCAN+rVV10_Å": 37.1, "carriers_trapped_by_the_perfect_sheet": {"about": "In the same cells and methods, the sheet with no defect was searched for a pair of holes or of electrons that traps itself, from joined atoms and broken bonds, and in HSE06 for a single carrier, from a few distortions. A positive depth means that they are lower trapped than in the band, and a negative one that the state is metastable. No barrier to trapping was calculated, and none of this was checked against a measurement.", "states": [{"carriers": "an electron", "structure_in_HSE06": "No bond is made or broken. The largest moment is 0.37 μB, on Pt.", "transition": "(0/-1)", "below_the_conduction_band_eV": {"HSE06": -0.29, "screened hybrid": 0.0}}, {"carriers": "a hole", "structure_in_HSE06": "No bond is made or broken. The largest moment is 0.27 μB, on S.", "transition": "(+1/0)", "above_the_valence_band_eV": {"HSE06": -0.38}}]}, "formation_energy_eV_per_formula_unit": {"HSE06": -1.43, "r²SCAN+rVV10": -1.1, "rev-vdW-DF2": -0.99}}, "formation_energy_when_neutral_eV": {"from H₂ gas": {"HSE06": 0.77, "r²SCAN+rVV10": 0.78, "rev-vdW-DF2": 0.83}}, "energy_released_as_the_free_neutral_atom_joins_the_sheet_eV": {"HSE06": 1.5, "r²SCAN+rVV10": 1.55, "rev-vdW-DF2": 1.6}, "charge_with_the_Fermi_level_at_mid_gap": {"HSE06": "+1 or 0", "screened hybrid": "+1 or 0", "r²SCAN+rVV10": "+1 or 0", "rev-vdW-DF2": "+1 or 0"}, "charges_stable_within_the_gap": {"HSE06": [1, 0, -1], "screened hybrid": [1, 0, -1]}, "charge_transition_levels": [{"transition": "(+1/0)", "from_the_vacuum_eV": {"HSE06": -5.7, "screened hybrid": -5.76, "r²SCAN+rVV10": -5.73, "rev-vdW-DF2": -5.73, "r²SCAN+rVV10 with spin–orbit coupling": -5.71}, "above_the_valence_band_eV": {"HSE06": 1.32, "screened hybrid": 1.51, "r²SCAN+rVV10": 0.95, "rev-vdW-DF2": 0.83, "r²SCAN+rVV10 with spin–orbit coupling": 0.89}, "below_the_conduction_band_eV": {"HSE06": 1.37, "screened hybrid": 1.65, "r²SCAN+rVV10": 1.11, "rev-vdW-DF2": 0.93, "r²SCAN+rVV10 with spin–orbit coupling": 1.12}}, {"transition": "(0/-1)", "from_the_vacuum_eV": {"HSE06": -4.79, "screened hybrid": -4.86, "r²SCAN+rVV10": -4.88, "rev-vdW-DF2": -5.01, "r²SCAN+rVV10 with spin–orbit coupling": -4.86}, "above_the_valence_band_eV": {"HSE06": 2.22, "screened hybrid": 2.41, "r²SCAN+rVV10": 1.8, "rev-vdW-DF2": 1.55, "r²SCAN+rVV10 with spin–orbit coupling": 1.74}, "below_the_conduction_band_eV": {"HSE06": 0.46, "screened hybrid": 0.75, "r²SCAN+rVV10": 0.26, "rev-vdW-DF2": 0.21, "r²SCAN+rVV10 with spin–orbit coupling": 0.28}}], "agreement_of_the_methods": "HSE06, r²SCAN+rVV10 and rev-vdW-DF2 agree on the sign of the formation energy from the elements, and span 0.06 eV, or 7% of the largest. HSE06, screened hybrid, r²SCAN+rVV10 and rev-vdW-DF2 agree on its charge at mid-gap, though a level lies close to there. From the vacuum, the 4 functionals' (+1/0) levels span 0.06 eV, or 2% of HSE06's gap. From the vacuum, the 4 functionals' (0/-1) levels span 0.22 eV, or 8% of HSE06's gap.", "states": [{"charge": 1, "method": "HSE06", "net_spin_μB": 0, "structure": "One H lies 1.27 Å beyond the sheet's outer plane of atoms, in line with a site of S along the normal, with 1 S at 1.35 Å.", "Bader_charges_e": ["H +0.09"], "one_electron_levels_in_the_gap_eV": {"HSE06": ["2.49: empty, 57% on S, 40% on Pt", "2.63 (×2): empty, 59% on S, 39% on Pt"], "r²SCAN+rVV10 with spin–orbit coupling": ["1.78 (×2): empty", "1.90 (×4): empty"]}, "charge_correction_eV": 0.85, "nearest_atoms": ["H 0.00 0.00 2.52", "S 0.00 0.00 1.17", "Pt -1.80 1.04 0.05", "Pt 1.80 1.04 0.05", "Pt 0.00 -2.08 0.05"]}, {"charge": 0, "method": "HSE06", "net_spin_μB": 1, "structure": "One H lies 1.10 Å beyond the sheet's outer plane of atoms, leaning from its nearest atom, with 1 S at 1.36 Å. Of the host's atoms, these have drawn apart: Pt–S from 2.38 to 2.90 Å.", "largest_moments_μB": ["Pt 0.39", "S 0.37"], "Bader_charges_e": ["H +0.02"], "one_electron_levels_in_the_gap_eV": {"HSE06": ["0.74: up, filled, 60% on S, 38% on Pt", "2.28: down, empty, 55% on S, 42% on Pt"], "r²SCAN+rVV10 with spin–orbit coupling": ["0.76: filled", "1.58: empty"]}, "nearest_atoms": ["H 0.00 0.00 2.43", "S -0.92 0.53 1.58", "S 2.41 0.67 1.32", "S 0.63 -2.42 1.32", "Pt 0.61 1.68 0.15", "Pt -1.15 -1.37 0.15", "S 0.60 -0.34 -1.09", "Pt 2.37 -1.37 0.08"], "next_states_found": [{"higher_by_eV": {"HSE06": 0.15}, "net_spin_μB": 1, "structure": "One H lies 0.34 Å beyond the sheet's outer plane of atoms, leaning from its nearest atom, with 1 S at 1.37 Å. Of the host's atoms, these have drawn apart: Pt–S from 2.38 to 3.17 Å. The sheet bends by 0.2 Å across the cell."}]}, {"charge": -1, "method": "HSE06", "net_spin_μB": 0, "structure": "One H lies 1.10 Å from the sheet's middle plane, bridging two atoms, with 1 S at 1.57 Å and 1 Pt at 1.71 Å. Of the host's atoms, these have drawn apart: Pt–S from 2.38 to 3.19 Å. The sheet bends by 0.2 Å across the cell.", "Bader_charges_e": ["H +0.16"], "one_electron_levels_in_the_gap_eV": {"HSE06": ["0.01 (×2): filled, 74% on S, 25% on Pt", "0.18: filled, 74% on S, 25% on Pt", "0.21: filled, 70% on S, 29% on Pt", "1.17: filled, 67% on S, 24% on Pt, 9% on H"], "r²SCAN+rVV10 with spin–orbit coupling": ["0.07 (×2): filled", "0.14 (×2): filled", "0.28 (×2): filled", "1.04 (×2): filled"]}, "charge_correction_eV": 0.8, "nearest_atoms": ["H 0.00 0.00 1.19", "S 1.29 -0.75 1.67", "Pt -1.07 0.62 0.01", "S -0.88 -1.46 -1.05", "S 0.83 1.49 -1.05", "S -2.82 -0.39 1.19", "S -1.08 2.63 1.19", "Pt 0.87 -2.52 0.17", "Pt 2.62 0.51 0.17", "S -0.97 -3.51 1.32", "S 2.55 2.60 1.32"], "next_states_found": [{"higher_by_eV": {"HSE06": 0.08}, "net_spin_μB": 0, "structure": "One H lies 1.00 Å beyond the sheet's outer plane of atoms, leaning from its nearest atom, with 1 S at 1.37 Å. Of the host's atoms, these have drawn apart: Pt–S from 2.38 to 2.88 Å and Pt–S from 2.38 to 2.90 Å. The sheet bends by 0.2 Å across the cell."}]}], "lowest_neutral_shapes_of_the_search": [{"method": "r²SCAN+rVV10, roughly, in the small cell", "above_the_lowest_eV": 0.0, "net_spin_μB": 1, "structure": "One H lies 1.09 Å beyond the sheet's outer plane of atoms, leaning from its nearest atom, with 1 S at 1.37 Å. Of the host's atoms, these have drawn apart: Pt–S from 2.39 to 2.85 Å."}, {"method": "r²SCAN+rVV10, roughly, in the small cell", "above_the_lowest_eV": 0.13, "net_spin_μB": 1, "structure": "One H lies 0.21 Å beyond the sheet's outer plane of atoms, with 1 S at 1.40 Å and 1 Pt at 1.97 Å. Of the host's atoms, these have drawn apart: Pt–S from 2.39 to 3.11 Å."}], "run_times": ["r²SCAN+rVV10 single point in our DFT code (36 atoms): 13 s on 4 vCPUs (AMD EPYC).", "r²SCAN+rVV10 rough relaxations of the search, up to eight in turn, in our DFT code, 16 runs (37 atoms): 30 to 1,156 s each on 4 vCPUs (AMD EPYC, AMD EPYC 9755, Intel Xeon).", "relaxations with a learned potential, and not DFT (37 atoms): 9 s on one shared H100.", "relaxations with the learned potential PET-MAD, and not DFT (37 atoms): 96 s on 16 vCPUs (AMD EPYC).", "r²SCAN+rVV10 single point in our DFT code, 5 runs (75 to 76 atoms): 23 to 71 s each on 16 vCPUs (AMD EPYC).", "r²SCAN+rVV10 relaxation in our DFT code, 7 runs (76 atoms): 53 to 179 s each on 16 vCPUs (AMD EPYC).", "HSE06 single point in our DFT code (75 atoms): 15 s on one H200.", "HSE06 relaxation in our DFT code, 2 runs (76 atoms): 11 to 13 s each on one H100.", "HSE06 relaxation in our DFT code, 6 runs (76 atoms): 14 to 25 s each on one H200.", "HSE06 search for a lower electronic state in our DFT code, 3 runs (76 atoms): 26 to 45 s each on one H200.", "r²SCAN+rVV10 search for a lower electronic state in our DFT code, 3 runs (76 atoms): 110 to 150 s each on 16 vCPUs (AMD EPYC).", "screened hybrid single point in our DFT code (75 atoms): 20 s on one H200.", "screened hybrid single point with a search for a lower electronic state in our DFT code, 3 runs (76 atoms): 30 to 58 s each on one H200.", "rev-vdW-DF2 single point in our DFT code (75 atoms): 38 s on 16 vCPUs (AMD EPYC).", "rev-vdW-DF2 relaxation with a search for a lower electronic state in our DFT code, 3 runs (76 atoms): 35 to 92 s each on 16 vCPUs (AMD EPYC).", "r²SCAN+rVV10 spin–orbit single point in our DFT code (75 atoms): 12 s on one H200.", "r²SCAN+rVV10 spin–orbit single point with a search for a lower electronic state in our DFT code, 3 runs (76 atoms): 15 to 26 s each on one H200.", "HSE06 search for a lower electronic state in our DFT code (76 atoms): 1,722 s on 32 vCPUs (Intel Xeon)."]}